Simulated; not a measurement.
{"formula": "Sc3CF3", "space_group": "R-3", "property": "orbital make-up of the electronic states", "method": {"name": "r²SCAN+rVV10, with Löwdin's projections of the states", "program": "our DFT code", "known_error": "In our tests on 61 crystals, our DFT code and VASP agreed within 0.05 eV on a centre and 1 point on a share nine times in ten, but another choice of orbitals often changes a share by 10 to 60% of itself, and typically moves a centre by 0.1 eV, or by 0.3 for an early metal's d and 0.7 for a metal's p."}, "notes": ["Our DFT code projects the states on free atoms' orbitals, made orthogonal by Löwdin's method, and our own script averages over energy, so counts and shares are approximate.", "A shell's centre is the mean energy of the middle 80% of its filled states, over all its element's atoms, and its marks are the means around their 10% and 90% points. Its count includes its share of the bonds, so a formally empty shell has one too.", "What a shell has below the lowest energy that is counted, as in the 2s bands of N, O and F, is left out, so its count can be short.", "Energies are from the Fermi level, and states are counted down to −12 eV. A shell may have gaps between its marks, so its centre is a mean and needn't be a level. Weight in a distant band can pull a mark far out, and the centre too.", "Densities of states are of both spins, and are converged to about 5%, except beside narrow peaks and in dips. Those at the Fermi level are averaged over about 0.1 eV, so beside a steep edge they take in its tail.", "The rest of the states lies in shells that aren't named, such as most elements' outer s, or in no orbital, as between the atoms. Most metals' empty p shells aren't projected on, so their neighbours' counts and shares take in part of that weight.", "The d shell of Sc is wide enough to take in part of the neighbours' states, so its weight in the filled states and at the Fermi level can be too high."], "values": {"filled_shells": {"Sc 3d": {"electrons_per_atom": 1.6, "centre_eV": -3.65, "lower_mark_eV": -9.5, "upper_mark_eV": -0.2}, "C 2p": {"electrons_per_atom": 3.5, "centre_eV": -3.18, "lower_mark_eV": -3.8, "upper_mark_eV": -2.6}, "F 2p": {"electrons_per_atom": 5.6, "centre_eV": -8.36, "lower_mark_eV": -9.3, "upper_mark_eV": -7.6}}, "states_at_the_fermi_level_per_eV_per_atom": 0.48, "mean_states_per_eV_per_atom_in_ranges_from_the_fermi_level": {"−1.5 to 0 eV": 0.17, "−0.3 to 0 eV": 0.43, "0 to 0.3 eV": 0.52, "0 to 1.5 eV": 0.48}, "shares_at_the_fermi_level_percent": {"Sc 3d": 92, "F 2p": 4, "C 2p": 1, "the rest": 3}, "states_at_the_fermi_level_per_eV_per_atom_of_its_element": {"Sc 3d": 1.04, "C 2p": 0.04, "F 2p": 0.041}}, "structure": {"cell": {"a": 5.717, "c": 19.362}, "sites": [["Sc", "18f", 0.0008, 0.3546, 0.4332], ["C", "6c", 0, 0, 0.1668], ["F", "18f", 0.0051, 0.3167, 0.6215]], "relaxed_in": "r²SCAN+rVV10", "starting_structure": "a calculated one from the Alexandria database"}, "ground_state": {"method": "r²SCAN+rVV10", "program": "our DFT code", "energy_above_hull_meV_per_atom": 40, "magnetic_order": "none"}, "notes_on_the_results": {"notes": ["Within 1.5 eV of the Fermi level the density of states, per eV and atom and averaged over about 0.1 eV, is highest (0.88) at +1.15 eV. It stays above half of that from +0.88 to +1.48 eV. Unaveraged, it is under 0.002, as in a gap or a very light band, from about −1.28 to −0.43 eV."]}, "run_times": {"this_property": ["Our DFT code, r²SCAN+rVV10 single point with density of states (14 atoms, 8×8×8 k-mesh, 14×14×14 k-mesh for the density of states): 31 s on 16 vCPUs (AMD EPYC)."]}}